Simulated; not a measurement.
{"formula": "La2FePt3As4", "space_group": "P-4m2", "property": "electric field gradients and quadrupole couplings", "method": {"name": "r²SCAN", "program": "dft", "known_error": "In our tests on 74 crystals, none a known magnet or with a U, 83 quadrupole couplings lay typically 10% from the measured ones, but small ones can be far off, and in four salts with nearly degenerate d orbitals Fe's Mössbauer splittings were mostly 1.6 to 3 times too large."}, "notes": ["The gradients are for atoms at rest. Vzz is the tensor's principal value of largest size. A coupling is the size of eQVzz/h, for the isotope's tabulated quadrupole moment Q (Stone, IAEA, INDC(NDS)-0833, 2021). A site's number counts its element's sites in the structure's order.", "Spin–orbit coupling is left out, which can move the gradients at and beside Pt. In our tests it moved some heavy elements' by next to nothing, and Bi's in Bi₂Se₃ by over half.", "The remaining notes are on the crystal's structure and ground state.", "r²SCAN puts the magnetic metals Cr, Fe and Co too low in energy beside many of their compounds, so one that has been made can seem unstable, most of all where that element is among its competing phases.", "r²SCAN can give a metal moments that are too large, or that the real one lacks, and can choose the wrong order."], "caution": "Some of these results are doubtful; see the notes after them.", "structure": {"cell": {"a": 4.43, "c": 9.946}, "sites": [["La", "2g", 0, 0.5, 0.2515], ["Fe", "1a", 0, 0, 0], ["Pt", "1b", 0.5, 0.5, 0], ["Pt", "2g", 0, 0.5, 0.6196], ["As", "1c", 0.5, 0.5, 0.5], ["As", "1d", 0, 0, 0.5], ["As", "2g", 0, 0.5, 0.8728]], "relaxed_in": "r²SCAN", "starting_structure": "a calculated one from the Alexandria database"}, "values": {"sites": {"La": {"Vzz_1e21_V_per_m2": -1.02, "asymmetry": 0.71, "isotope": "139La", "quadrupole_coupling_size_MHz": 5.06, "highest_NQR_line_MHz": 1.03}, "Fe": {"Vzz_1e21_V_per_m2": -0.1, "asymmetry": 0.77}, "Pt1": {"Vzz_1e21_V_per_m2": null}, "Pt2": {"Vzz_1e21_V_per_m2": null}, "As1": {"Vzz_1e21_V_per_m2": -6.89, "asymmetry": 0.0, "Vzz_axis": "along c", "isotope": "75As", "quadrupole_coupling_size_MHz": 51.8, "highest_NQR_line_MHz": 25.9}, "As2": {"Vzz_1e21_V_per_m2": -8.03, "asymmetry": 0.0, "Vzz_axis": "along c", "isotope": "75As", "quadrupole_coupling_size_MHz": 60.4, "highest_NQR_line_MHz": 30.2}, "As3": {"Vzz_1e21_V_per_m2": -7.86, "asymmetry": 0.07, "Vzz_axis": "at right angles to c", "isotope": "75As", "quadrupole_coupling_size_MHz": 59.1, "highest_NQR_line_MHz": 29.6}}}, "ground_state": {"method": "r²SCAN", "program": "dft", "energy_above_hull_meV_per_atom": 122, "magnetic_order": "antiferromagnetic"}, "notes_on_the_results": {"notes": ["In 10²¹ V/m², Vzz comes out as +4.14 (asymmetry 0.37) at Pt1 and −3.28 (asymmetry 0.18) at Pt2. That isn't given as a value, since it's what is left of large parts that cancel, on which our codes have disagreed.", "By Löwdin's projections, As1's p orbital along the axis of Vzz holds 1.26 electrons, and the two across it 1.14 each on average; As2's p orbital along the axis of Vzz holds 1.27 electrons, and the two across it 1.13 each on average; As3's p orbital along the axis of Vzz holds 1.33 electrons, and the two across it 1.25 each on average. These counts move charge from anions to cations, so they compare only between sites with like neighbours, and to about 0.03 electron. In our tests an imbalance of under 0.2 electron followed the gradient poorly.", "At La and Fe, a coarser mesh of k-points may change the gradient by up to a quarter, or by 0.04 × 10²¹ V/m² where it is small.", "The gradients are those of the magnetic state, whose order, uneven filling of the orbitals or slight distortion can give a site a gradient or an asymmetry that the structure's symmetry forbids. Where it makes a site's atoms differ, the largest is given. Vzz runs from −6.89 to −6.39 at As1, from −7.86 to −3.22 at As3, from −1.02 to −0.40 at La and from −3.28 to −2.70 at Pt2. An NQR line leaves out the hyperfine field of that order, which would split it.", "The remaining notes are on the crystal's structure and ground state.", "In its magnetic order, a distortion shifts atoms by up to 0.05 Å, which is averaged out in the structure that is given."]}, "run_times": {"this_property": ["r²SCAN single point with electric field gradients, 2 runs (40 atoms, spin-polarised): 94 s (100 k-points) and 2.1 min (128 k-points) on 16 vCPUs (AMD EPYC).", "r²SCAN single point (40 atoms, 288 k-points, spin-polarised): 23 min on 16 vCPUs (Intel Xeon).", "Together these used 7.1 vCPU-hours."]}}